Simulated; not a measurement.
{"formula": "C2H9GaN2", "space_group": "Cc", "property": "orbital make-up of the electronic states", "method": {"name": "r²SCAN+rVV10, with Löwdin's projections of the states", "program": "our DFT code", "known_error": "In our tests on 61 crystals, our DFT code and VASP agreed within 0.05 eV on a centre and 1 point on a share nine times in ten, but another choice of orbitals often changes a share by 10 to 60% of itself, and typically moves a centre by 0.1 eV, or by 0.3 for an early metal's d and 0.7 for a metal's p."}, "notes": ["Our DFT code projects the states on free atoms' orbitals, made orthogonal by Löwdin's method, and our own script averages over energy, so counts and shares are approximate.", "A shell's centre is the mean energy of the middle 80% of its filled states, over all its element's atoms, and its marks are the means around their 10% and 90% points. Its count includes its share of the bonds, so a formally empty shell has one too.", "What a shell has below the lowest energy that is counted, as in the 2s bands of N, O and F, is left out, so its count can be short.", "Energies are from the valence-band top, and states are counted down to −12 eV, or −17 for Ga 4s. A shell may have gaps between its marks, so its centre is a mean and needn't be a level. Weight in a distant band can pull a mark far out, and the centre too.", "The shares of the highest filled and the lowest empty state are means over any states that are degenerate with them. Those within 0.3 eV can differ, since a flatter band nearby can outweigh that state.", "The rest of the states lies in shells that aren't named, such as most elements' outer s, or in no orbital, as between the atoms.", "The remaining notes are on the crystal's structure and ground state.", "In a crystal of molecules, the gap in r²SCAN+rVV10 was typically 35 to 45% narrower than by G₀W₀ in our tests."], "values": {"filled_shells": {"N 2p": {"electrons_per_atom": 3.5, "centre_eV": -4.62, "lower_mark_eV": -8.6, "upper_mark_eV": -0.7}, "H 1s": {"electrons_per_atom": 0.8, "centre_eV": -4.76, "lower_mark_eV": -9.1, "upper_mark_eV": -1.6}, "Ga 4s": {"electrons_per_atom": 0.9, "centre_eV": -6.36, "lower_mark_eV": -9.8, "upper_mark_eV": -3.8}, "Ga 4p": {"electrons_per_atom": 1.5, "centre_eV": -2.75, "lower_mark_eV": -6.3, "upper_mark_eV": -1.6}, "C 2p": {"electrons_per_atom": 3.1, "centre_eV": -5.63, "lower_mark_eV": -8.1, "upper_mark_eV": -3.7}}, "shares_within_0.3_eV_of_the_valence_band_top_percent": {"N 2p": 69, "H 1s": 16, "C 2p": 4, "Ga 4p": 2, "the rest": 9}, "shares_within_0.3_eV_of_the_conduction_band_bottom_percent": {"Ga 4p": 46, "H 1s": 14, "C 2p": 5, "N 2p": 4, "Ga 4s": 3, "the rest": 28}, "shares_of_the_highest_filled_state_percent": {"N 2p": 70, "H 1s": 15, "C 2p": 4, "Ga 4p": 2, "the rest": 9}, "shares_of_the_lowest_empty_state_percent": {"Ga 4p": 43, "H 1s": 16, "N 2p": 4, "Ga 4s": 4, "C 2p": 4, "the rest": 29}}, "structure": {"cell": {"a": 6.629, "b": 19.322, "c": 7.83, "beta": 94.22}, "sites": [["N", "4a", 0, 0.0183, 0], ["N", "4a", 0.0467, 0.0398, 0.3926], ["N", "4a", 0.1616, 0.174, 0.4826], ["N", "4a", 0.1937, 0.2295, 0.3644], ["H", "4a", 0.032, 0.0238, 0.2661], ["H", "4a", 0.077, 0.3277, 0.3046], ["H", "4a", 0.0747, 0.3059, 0.5261], ["H", "4a", 0.103, 0.119, 0.0499], ["H", "4a", 0.1126, 0.093, 0.8315], ["H", "4a", 0.1832, 0.193, 0.6054], ["H", "4a", 0.1906, 0.4959, 0.9957], ["H", "4a", 0.2911, 0.06, 0.9928], ["H", "4a", 0.2564, 0.4168, 0.5393], ["H", "4a", 0.2567, 0.4489, 0.3254], ["H", "4a", 0.2747, 0.3766, 0.0914], ["H", "4a", 0.3074, 0.3437, 0.7547], ["H", "4a", 0.393, 0.0592, 0.6348], ["H", "4a", 0.4213, 0.2974, 0.3054], ["H", "4a", 0.398, 0.2329, 0.8723], ["H", "4a", 0.4429, 0.0889, 0.2969], ["H", "4a", 0.4388, 0.2709, 0.5242], ["H", "4a", 0.5048, 0.2123, 0.3606], ["Ga", "4a", 0.315, 0.085, 0.4542], ["Ga", "4a", 0.3939, 0.3731, 0.9288], ["C", "4a", 0.0534, 0.2857, 0.3942], ["C", "4a", 0.1339, 0.0758, 0.9658], ["C", "4a", 0.2889, 0.4618, 0.4616], ["C", "4a", 0.4017, 0.2538, 0.3911]], "relaxed_in": "r²SCAN+rVV10", "starting_structure": "a measured one from the Crystallography Open Database"}, "ground_state": {"method": "r²SCAN+rVV10", "program": "our DFT code", "energy_above_hull_meV_per_atom": 270, "magnetic_order": "none"}, "notes_on_the_results": {"notes": ["The remaining notes are on the crystal's structure and ground state.", "Its volume ends 8% smaller than in the measured structure from which it began. The calculation leaves out thermal and zero-point expansion."]}, "run_times": {"this_property": ["Our DFT code, r²SCAN+rVV10 single point with density of states (56 atoms, 4×4×4 k-mesh, 567-point k-mesh for the density of states): 2.6 min on 16 vCPUs (AMD EPYC)."]}}